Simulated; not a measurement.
{"guest": "H", "face": "NiAl(110)", "about": "H in place of Ni, from the face inwards. That bears on whether it gathers at the face of a growing film of NiAl, or is buried in it. The face was cut from the crystal with a = 2.88 Å, with Al and Ni outermost.", "method": "Plane-wave PAW DFT in VASP 6.6.1, with its usual datasets at 450 eV. rev-vdW-DF2 made the structures, from the proposals of the learned potential PET-MAD. RPBE, BEEF-vdW and r²SCAN+rVV10 are single points on those, with all lengths scaled to each one's own lattice. The face is an ideal one, in a small cell with no other defect, and energies are electronic unless they say otherwise. The slab is Al36Ni36, 10.3 Å thick with its lowest 24 atoms held, in a cell of 0.70 nm² by 23.7 Å. Its k-mesh is 3×3 for structures and 4×4 shifted for energies, which are extrapolated from a Gaussian smearing of 0.2 eV, and have a dipole correction. The slab's runs have no spin, and each state was tested for a magnet from one start in rev-vdW-DF2. Against rev-vdW-DF2's, lengths are +1.3% in RPBE, +0.7% in BEEF-vdW, -0.7% in r²SCAN+rVV10. The guest is counted from ½ H2, in the gas, and the atom that it replaces from ferromagnetic solid Ni, which needn't be in equilibrium with this compound.", "search": "One Ni atom was replaced in each of 3 of its planes. At each site, PET-MAD relaxed 32 starts up to 1.5 Å off the site, and DFT the lowest one or two that stayed within 2.4 Å of it and left the other atoms on theirs. Any structure in which whole planes of the film had slid was set aside, even if lower, since these values are for the unfaulted film. The guest may be lower between the atoms, on top of the face, or where a neighbour has filled the site, none of which is sought here, and nor is any barrier.", "known_errors": ["Our check against measurements, mostly quoted ones, had only lone atoms in pure metals, with no halogen and only two on a lattice site. It added the interstitials' zero-point energies. For the deepest H's energy against the enthalpy of solution in the bulk, in 14 cases (H), rev-vdW-DF2 was off by a mean 0.11 eV (24% of their mean size), and by 21% in the changes between them, which met our mark. The first figure is 42% in RPBE, 52% in BEEF-vdW and 23% in r²SCAN+rVV10. For the face's state against the deepest, beside the enthalpy of segregation, in 15 cases (C, S, Si and H), rev-vdW-DF2 was off by a mean 0.29 eV (23% of their mean size), and by 56% in the changes between them, which missed our mark. The first figure is 25% in RPBE, 25% in BEEF-vdW and 30% in r²SCAN+rVV10. Those on a lattice site were off by 0.70 eV (50%) and 0.75 eV (79%), against measurements that we had marked beforehand as weak.", "In random samples, the differences between a case's states and tops moved by a mean 0.01 eV (1% of their mean size) and at most 0.10 eV, in 174 cases, with two more k-points each way in rev-vdW-DF2. Lone atoms' formation energies then moved by a mean 0.01 eV (1% of their mean size) and at most 0.14 eV, in 171 cases. The Bader charges' grid wasn't tested.", "Our DFT code, a second code with its own datasets, differed on the energies between states and tops by a mean 0.02 eV (1% of their mean size) and at most 0.14 eV, in 122 cases, and in r²SCAN+rVV10 by a mean 0.02 eV (1% of their mean size) and at most 0.15 eV, in 122 cases. It didn't repeat the formation energies.", "On lattice sites, a larger slab moved those differences in rev-vdW-DF2 by a mean 0.11 eV (13% of their mean size) and at most 0.53 eV, in 18 cases, and the formation energies by a mean 0.09 eV (5% of their mean size) and at most 0.59 eV, in 20 cases.", "Between the atoms, a larger slab moved those differences in rev-vdW-DF2 by a mean 0.08 eV (4% of their mean size) and at most 0.37 eV, in 9 cases, and the formation energies by a mean 0.05 eV (4% of their mean size) and at most 0.20 eV, in 9 cases.", "With three times the starts, on the same potential, 1 of 119 states and 1 of 15 tops were new or over 0.05 eV lower."], "sites": [{"site_under_the_outermost_atoms_Å": 0.2, "the_guest_lies": "at the side of the vacancy, whose own cost these energies include", "formation_energy_eV": {"rev-vdW-DF2": 0.66, "RPBE": 0.85, "BEEF-vdW": 0.93, "r²SCAN+rVV10": 0.59, "range": "0.34 eV, 45% of their mean size", "signs": "agree"}, "energy_over_that_at_4.2_Å_eV": {"rev-vdW-DF2": -0.75, "RPBE": -0.69, "BEEF-vdW": -0.8, "r²SCAN+rVV10": -0.85, "range": "0.16 eV, 21% of their mean size", "signs": "agree"}, "in_rev-vdW-DF2": {"move_off_the_site_Å": 1.97, "height_over_the_clean_face's_outermost_atoms_Å": 0.78, "nearest_neighbours_Å": {"Ni": [1.59], "Al": [1.85]}, "bader_charge_e": -0.5, "largest_move_of_a_film_atom_Å": 0.11, "it_and_its_neighbours_Å": "H 0.00 0.00 0.78; Ni -0.79 1.01 -0.16; Al 1.62 0.36 -0.05"}}, {"site_under_the_outermost_atoms_Å": 2.1, "the_guest_lies": "at the side of the vacancy, whose own cost these energies include", "formation_energy_eV": {"rev-vdW-DF2": 1.36, "RPBE": 1.48, "BEEF-vdW": 1.66, "r²SCAN+rVV10": 1.4, "range": "0.30 eV, 20% of their mean size", "signs": "agree"}, "energy_over_that_at_4.2_Å_eV": {"rev-vdW-DF2": -0.05, "RPBE": -0.05, "BEEF-vdW": -0.06, "r²SCAN+rVV10": -0.04, "range": "0.02 eV, of values near zero", "signs": "agree"}, "in_rev-vdW-DF2": {"move_off_the_site_Å": 1.22, "height_over_the_clean_face's_outermost_atoms_Å": -1.23, "nearest_neighbours_Å": {"Ni": [1.56]}, "bader_charge_e": -0.58, "largest_move_of_a_film_atom_Å": 0.07, "it_and_its_neighbours_Å": "H 0.00 0.00 -1.23; Ni -1.13 -0.40 -0.23"}}, {"site_under_the_outermost_atoms_Å": 4.2, "the_guest_lies": "at the side of the vacancy, whose own cost these energies include", "formation_energy_eV": {"rev-vdW-DF2": 1.4, "RPBE": 1.53, "BEEF-vdW": 1.72, "r²SCAN+rVV10": 1.44, "range": "0.32 eV, 21% of their mean size", "signs": "agree"}, "in_rev-vdW-DF2": {"move_off_the_site_Å": 1.25, "height_over_the_clean_face's_outermost_atoms_Å": -3.28, "nearest_neighbours_Å": {"Ni": [1.56]}, "bader_charge_e": -0.63, "largest_move_of_a_film_atom_Å": 0.07, "it_and_its_neighbours_Å": "H 0.00 0.00 -3.28; Ni 1.04 0.37 -2.18"}}], "run_times": ["rev-vdW-DF2 single points on a crystal at several volumes in VASP, 2 runs (1 to 2 atoms): 356 to 381 s each on 16 vCPUs (AMD EPYC).", "RPBE single points on a crystal at several volumes in VASP, 2 runs (1 to 2 atoms): 28 to 41 s each on 16 vCPUs (AMD EPYC).", "BEEF-vdW single points on a crystal at several volumes in VASP, 2 runs (1 to 2 atoms): 380 to 385 s each on 16 vCPUs (AMD EPYC).", "r²SCAN+rVV10 single points on a crystal at several volumes in VASP, 2 runs (1 to 2 atoms): 86 to 106 s each on 16 vCPUs (AMD EPYC).", "a search with the learned potential PET-MAD, 4 runs (72 atoms): 53 to 186 s each on 16 vCPUs (AMD EPYC).", "rev-vdW-DF2 relaxation of a slab in VASP, with the learned potential PET-MAD choosing the steps, 8 runs (72 atoms): 642 to 1,353 s each on 16 vCPUs (AMD EPYC, Intel Xeon).", "rev-vdW-DF2 single point on a slab in VASP, with Bader's charges by critic2, 6 runs (72 atoms): 453 to 728 s each on 16 vCPUs (AMD EPYC, Intel Xeon).", "RPBE, BEEF-vdW and r²SCAN+rVV10 single points on a slab in VASP, 4 runs (72 atoms): 2,285 to 2,607 s each on 16 vCPUs (AMD EPYC).", "rev-vdW-DF2 test for spin in VASP, 4 runs (72 atoms): 1,259 to 2,499 s each on 16 vCPUs (AMD EPYC).", "rev-vdW-DF2 relaxation of a molecule, and its single points in four functionals, in VASP (2 atoms): 132 s on 16 vCPUs (AMD EPYC)."]}